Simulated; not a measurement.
{"formula": "SiC", "space_group": "P6_3mc", "property": "a dopant's or impurity's charge states, levels and formation energy", "of": {"defect": "interstitial O"}, "series": ["Guests between the atoms in SiC (P6_3mc)", "O between the atoms in different crystals"], "results": {"r²SCAN": {"method": {"name": "r²SCAN supercell at one k-point, searched from several starting structures in PBEsol, with more supplied afterwards, corrected for its size, and set against HSE06's band edges, with the energies of the states that are stable or nearly so from a larger supercell of 184 atoms", "program": "VASP 6.6.1 for the supercells and the alignment of the band edges, and our DFT code for the host's permittivities, gap in HSE06 and competing phases, with our own scripts for the search, the relaxations and the size correction", "known_error": "As it's run here, against 10 measured levels of interstitials (all in Si or Ge), this method was 0.08 eV off on average, or 7% of the gap (18% at worst), where guessing mid-gap is 27% off. Any that it didn't find in the gap (2) count as at its edge. That passed our mark. The tests of the method as it's run here weren't blind: the calculation, and our rules for which values count, were refined after results on those cases had been seen, though nothing was fitted to them. Formation energies were checked only for 8 interstitial 3d metals in Si, and were 0.43 eV (16%) from measured ones on average, and mostly too low.", "formation_energies": "They are VASP's, all raised by 0.07 eV, which is our DFT code's difference from it on single points at a charge of 0, each with its own elements. That is because VASP's PAW files here are lighter."}, "values": {"host_band_gap_in_HSE06_eV": 3.14, "stable_charges": [1, 0, -2], "further_charges_may_be_stable": true, "transition_levels": [{"charges": "+1/0", "above_valence_band_eV": 0.63, "below_conduction_band_eV": 2.51}, {"charges": "0/-2", "above_valence_band_eV": 2.48, "below_conduction_band_eV": 0.66}], "formation_energy_with_fermi_level_at_valence_band_top_eV": {"+1": 4.82, "0": 5.45, "-1": 8.9, "-2": 10.4}, "formation_energy_with_fermi_level_in_mid_gap_eV": 5.45, "growth_for_these_energies": {"favours_the_defect": "most", "chemical_potentials_from_elements_at_0_K_eV": {"O": -4.24}, "in_equilibrium_with": ["elemental C", "solid SiO₂ from the Materials Project"]}, "unpaired_electrons": {"+1": 1, "0": 0, "-2": 0}, "capture_of_a_carrier": {"charge_before": 1, "captures": "electron", "zero_phonon_line_eV": 2.51, "relaxation_energy_eV": 1.44, "mean_phonon_energy_meV": null, "huang_rhys_factor": null, "classical_barrier_to_nonradiative_capture_eV": null, "emission_peak_if_radiative_eV": 1.07, "emission_width_at_300_K_eV": null}}, "bader_charges": {"method": "Bader's partition of r²SCAN's density in our DFT code, on VASP's structures and spins, in units of e. They are usually much smaller than formal charges.", "by_the_cell's_charge": {"+1": {"guest": -1.57, "nearest_neighbours": [{"element": "C", "count": 1, "mean_charge": -0.99, "in_the_perfect_crystal": -2.89}]}, "0": {"guest": -1.48, "nearest_neighbours": [{"element": "Si", "count": 1, "mean_charge": 3.0, "in_the_perfect_crystal": 2.89}, {"element": "C", "count": 1, "mean_charge": -1.61, "in_the_perfect_crystal": -2.89}]}, "−2": {"guest": -1.79, "nearest_neighbours": [{"element": "Si", "count": 4, "mean_charge": 2.92, "in_the_perfect_crystal": 2.89}]}}}, "second_code": {"method": "Our DFT code repeated the stable states in r²SCAN as single points on VASP's structures and spins, with its own PAW files and its own energies of the elements. It then searched each for a lower electronic state, with the spin free and the atoms held. The structures, the band edges, any change in a larger supercell and any hydrogen-like estimate are taken from the first calculation, so those aren't checked.", "levels_above_valence_band": {"(+1/0)": {"VASP_eV": 0.63, "dft_eV": 0.62, "difference_as_percent_of_the_gap": -0.2}, "(0/−2)": {"VASP_eV": 2.48, "dft_eV": 2.47, "difference_as_percent_of_the_gap": -0.4}}, "formation_energy_from_the_elements_in_mid_gap": {"VASP_eV": 1.14, "dft_eV": 1.21, "difference_as_percent": 6.4}, "search_by_charge": {"+1": "It found no state more than 0.05 eV lower.", "0": "It found no state more than 0.05 eV lower.", "−2": "It found no state more than 0.05 eV lower."}}}, "HSE06": {"method": {"name": "HSE06 supercell at one k-point, with the atoms relaxed from where r²SCAN left them after a search in PBEsol, and from the structures that were supplied afterwards, and corrected for its size, with r²SCAN's changes of energy in a larger supercell of 184 atoms", "program": "Our DFT code, after the semilocal runs in VASP 6.6.1, with our own scripts for the search, the relaxations and the size correction", "known_error": "As it's run here, against 9 measured levels of interstitials (all in Si or Ge), this method was 0.13 eV off on average, or 12% of the gap (28% at worst), where guessing mid-gap is 26% off. Any that it didn't find in the gap (2) count as at its edge. That missed our pass mark, since it lacked over a fifth of the levels. It gave no value for 1 more. The tests of the method as it's run here weren't blind: the calculation, and our rules for which values count, were refined after results on those cases had been seen, though nothing was fitted to them."}, "values": {"host_band_gap_eV": 3.14, "stable_charges": [1, 0, -2], "further_charges_may_be_stable": true, "transition_levels": [{"charges": "+1/0", "above_valence_band_eV": 0.44, "below_conduction_band_eV": 2.7}, {"charges": "0/-2", "above_valence_band_eV": 2.46, "below_conduction_band_eV": 0.68}], "capture_of_a_carrier": {"charge_before": 1, "captures": "electron", "zero_phonon_line_eV": 2.7, "relaxation_energy_eV": 1.5, "mean_phonon_energy_meV": null, "huang_rhys_factor": null, "classical_barrier_to_nonradiative_capture_eV": null, "emission_peak_if_radiative_eV": 1.2, "emission_width_at_300_K_eV": null}}}, "DD-RSH-CAM": {"method": {"name": "DD-RSH-CAM supercell at one k-point, with the atoms relaxed from where r²SCAN left them after a search in PBEsol, and from the structures that were supplied afterwards, and corrected for its size, with r²SCAN's changes of energy in a larger supercell of 184 atoms", "program": "Our DFT code, after the semilocal runs in VASP 6.6.1, with our own scripts for the search, the relaxations and the size correction", "known_error": "As it's run here, against 9 measured levels of interstitials (all in Si or Ge), this method was 0.23 eV off on average, or 20% of the gap (54% at worst), and mostly too high, where guessing mid-gap is 26% off. Any that it didn't find in the gap (2) count as at its edge. That missed our pass mark, since it lacked over a fifth of the levels. It gave no value for 1 more. The tests of the method as it's run here weren't blind: the calculation, and our rules for which values count, were refined after results on those cases had been seen, though nothing was fitted to them."}, "values": {"host_band_gap_eV": 3.34, "stable_charges": [1, 0, -2], "further_charges_may_be_stable": true, "transition_levels": [{"charges": "+1/0", "above_valence_band_eV": 0.62, "below_conduction_band_eV": 2.71}, {"charges": "0/-2", "above_valence_band_eV": 2.58, "below_conduction_band_eV": 0.76}], "capture_of_a_carrier": {"charge_before": 1, "captures": "electron", "zero_phonon_line_eV": 2.71, "relaxation_energy_eV": 1.47, "mean_phonon_energy_meV": null, "huang_rhys_factor": null, "classical_barrier_to_nonradiative_capture_eV": null, "emission_peak_if_radiative_eV": 1.24, "emission_width_at_300_K_eV": null}}}}, "agreement": "The functionals r²SCAN, HSE06 and DD-RSH-CAM agree that this defect can turn positive (a donor level) or negative (an acceptor level), and that it is stable at a charge of +1, 0 and −2. A level counts here however deep it is, and needn't dope the crystal. Further charges may be stable in each. Of the levels that can be compared, (+1/0) differs most: r²SCAN, HSE06 and DD-RSH-CAM put it 20%, 14% and 19% of the way up their gaps, and differ by 6% of the gap. These results aren't independent: they share the structures that were supplied, the hybrids otherwise start from r²SCAN's structures and spins, or from each other's, and try no other charge, and r²SCAN takes HSE06's band edges.", "formation_energy_from_the_elements_in_mid_gap": {"about": "The guest comes from its element at 0 K, and any atom that it replaces returns to its own, so no compound limits their chemical potentials. The Fermi level is in the middle of HSE06's gap, and each method has its own lowest charge there. The elements have r²SCAN's structures and magnetic orders in each method, but for weak moments and moves worth under 0.05 eV, and any change that r²SCAN found in a larger supercell is added in each. Unless it's noted otherwise, the r²SCAN and rev-vdW-DF2 values are VASP's, shifted by our DFT code's difference from it on single points in r²SCAN. The HSE06 value comes from the same code and supercells as its levels, with no dispersion forces. The rev-vdW-DF2 value comes from single points in VASP on r²SCAN's structures and spins, at each charge within 0.5 eV of the lowest in r²SCAN. HSE06's and rev-vdW-DF2's formation energies haven't been checked against measurements.", "r²SCAN": {"program": "VASP, shifted towards our DFT code", "charge": 0, "energy_eV": 1.21}, "HSE06": {"program": "our DFT code", "charge": 0, "energy_eV": 1.22, "by_charge_with_fermi_level_at_valence_band_top_eV": {"+1": 0.78, "0": 1.22, "−2": 6.14}}, "rev-vdW-DF2": {"program": "VASP, shifted towards our DFT code", "charge": 0, "energy_eV": 1.09}, "agreement": {"on_the_sign": "they agree", "spread_eV": 0.13, "spread_as_percent_of_the_mean_size": 11}}, "explaining_quantities": {"about": "These are for the first supercell, and the charges that came out stable, except those whose energy is only an estimate. Each functional relaxes from the last one's structure, and stops once it's predicted to gain under 8 meV more (16 in r²SCAN, after its first step), so distances may be a few hundredths of an Å off its own minimum, or still the last one's. One k-point can split bonds that should be equal, by as much as 6% for a soft centre in a narrow gap, and so a splitting of that size doesn't show a real distortion. A guest's move off its site may be false too. Orbitals are Kohn–Sham ones at the supercell's one k-point, which misses the band edges, and count from that functional's own valence-band top with no correction for the cell's charge, so they aren't transition levels. The nearest atoms needn't all be bonded.", "host_band_edges_on_r²SCAN's_structure_with_the_mean_potentials_aligned": {"r²SCAN": {"valence_band_top_eV": 0.0, "conduction_band_bottom_eV": 2.61}, "HSE06": {"valence_band_top_eV": -0.48, "conduction_band_bottom_eV": 2.66}}, "host_static_permittivity_in_r²SCAN_principal_values": [9.8, 9.8, 10.4], "r²SCAN": {"moments_and_shares": "within VASP's atomic spheres", "by_charge": {"+1": {"nearest_atoms_Å": {"C": [1.39, 2.63], "Si": [1.75, 1.76]}, "largest_move_of_a_host_atom_Å": 0.59, "the_cell's_moment_μB": 1, "moment_on_the_guest_μB": 0.04, "highest_filled_orbital": {"eV": -0.22, "percent_on_the_guest": 1}, "lowest_empty_orbital": {"eV": 1.65, "percent_on_the_guest": 8}}, "0": {"nearest_atoms_Å": {"C": [1.41], "Si": [1.59, 2.29, 2.29]}, "largest_move_of_a_host_atom_Å": 0.46, "the_cell's_moment_μB": 0, "highest_filled_orbital": {"eV": -0.17, "percent_on_the_guest": 0}, "lowest_empty_orbital": {"eV": 2.98, "percent_on_the_guest": 1}}, "-2": {"nearest_atoms_Å": {"Si": [1.77, 1.79, 1.79, 1.79]}, "largest_move_of_a_host_atom_Å": 0.15, "the_cell's_moment_μB": 0, "highest_filled_orbital": {"eV": 0.12, "percent_on_the_guest": 8}, "lowest_empty_orbital": {"eV": 3.13, "percent_on_the_guest": 0}}}}, "HSE06": {"moments_and_shares": "Hirshfeld's and Voronoi's, in our DFT code", "by_charge": {"+1": {"nearest_atoms_Å": {"C": [1.38, 2.64], "Si": [1.75, 1.76]}, "largest_move_of_a_host_atom_Å": 0.58, "the_cell's_moment_μB": 1, "moment_on_the_guest_μB": 0.08, "highest_filled_orbital": {"eV": -0.24, "percent_on_the_guest": 1}, "lowest_empty_orbital": {"eV": 2.25, "percent_on_the_guest": 6}}, "0": {"nearest_atoms_Å": {"C": [1.41], "Si": [1.59, 2.29, 2.3]}, "largest_move_of_a_host_atom_Å": 0.46, "the_cell's_moment_μB": 0, "highest_filled_orbital": {"eV": -0.19, "percent_on_the_guest": 0}, "lowest_empty_orbital": {"eV": 3.53, "percent_on_the_guest": 0}}, "-2": {"nearest_atoms_Å": {"Si": [1.77, 1.79, 1.79, 1.79]}, "largest_move_of_a_host_atom_Å": 0.15, "the_cell's_moment_μB": 0, "highest_filled_orbital": {"eV": 0.09, "percent_on_the_guest": 4}, "lowest_empty_orbital": {"eV": 3.66, "percent_on_the_guest": 0}}}}, "DD-RSH-CAM": {"moments_and_shares": "Hirshfeld's and Voronoi's, in our DFT code", "by_charge": {"+1": {"nearest_atoms_Å": {"C": [1.38, 2.63], "Si": [1.74, 1.75]}, "largest_move_of_a_host_atom_Å": 0.58, "the_cell's_moment_μB": 1, "moment_on_the_guest_μB": 0.09, "highest_filled_orbital": {"eV": -0.25, "percent_on_the_guest": 0}, "lowest_empty_orbital": {"eV": 2.55, "percent_on_the_guest": 6}}, "0": {"nearest_atoms_Å": {"C": [1.4], "Si": [1.58, 2.29, 2.3]}, "largest_move_of_a_host_atom_Å": 0.45, "the_cell's_moment_μB": 0, "highest_filled_orbital": {"eV": -0.2, "percent_on_the_guest": 0}, "lowest_empty_orbital": {"eV": 3.75, "percent_on_the_guest": 0}}, "-2": {"nearest_atoms_Å": {"Si": [1.77, 1.78, 1.78, 1.78]}, "largest_move_of_a_host_atom_Å": 0.15, "the_cell's_moment_μB": 0, "highest_filled_orbital": {"eV": 0.07, "percent_on_the_guest": 2}, "lowest_empty_orbital": {"eV": 3.87, "percent_on_the_guest": 0}}}}}, "structure": {"host": {"relaxed_in": "r²SCAN", "relaxed_by": "our DFT code", "cell": {"a": 3.078, "c": 10.077}, "sites": [["Si", "2a", 0, 0, 0], ["Si", "2b", "1/3", "2/3", 0.2501], ["C", "2a", 0, 0, 0.1874], ["C", "2b", "1/3", "2/3", 0.4381]], "starting_structure": "a calculated one from the Alexandria database"}, "defect_in_r²SCAN": {"supercell_vectors_Å": [[0.0, 0.0, 10.077], [9.233, 5.331, 0.0], [0.0, 10.662, 0.0]], "the_16_nearest_atoms_from_the_guest_by_charge_Å": {"+1": [["C", -0.99, 0.58, -0.78], ["Si", -0.48, -1.65, 0.32], ["Si", 1.19, 1.25, 0.32], ["C", 1.01, -2.4, -0.43], ["C", 2.58, 0.33, -0.43], ["Si", -0.67, 0.39, -2.55], ["C", -0.56, -1.48, 2.14], ["C", 1.0, 1.23, 2.14], ["Si", -2.32, 1.34, 0.17], ["Si", 2.53, -1.46, 0.2], ["Si", 0.98, -0.56, 2.75], ["C", -2.07, -2.28, -0.42], ["C", 0.94, 2.94, -0.42], ["C", -2.11, 1.22, 2.04], ["C", -0.59, -1.43, -2.98], ["C", 0.95, 1.23, -2.98]], "0": [["C", -0.02, -1.03, -0.96], ["Si", -0.02, 1.59, -0.01], ["Si", -0.02, -0.53, 2.22], ["Si", 1.57, -1.65, -0.22], ["C", -0.02, 1.38, 1.86], ["Si", -1.62, -1.64, -0.22], ["C", 1.52, -1.5, 1.67], ["C", -1.56, -1.49, 1.67], ["C", 1.54, 2.14, -0.81], ["C", -1.58, 2.14, -0.81], ["Si", -0.02, -0.65, -2.77], ["C", 3.03, -0.61, -0.82], ["C", -3.08, -0.61, -0.82], ["Si", 3.03, 1.17, -0.16], ["Si", -3.07, 1.18, -0.16], ["Si", 1.55, 2.14, 2.41]], "-2": [["Si", 0.0, 0.0, 1.77], ["Si", 1.45, -0.84, -0.62], ["Si", -1.46, -0.84, -0.62], ["Si", 0.0, 1.68, -0.62], ["C", -1.64, -0.95, 1.32], ["C", 0.0, 1.9, 1.32], ["C", 1.64, -0.95, 1.32], ["C", 0.0, -1.89, -1.37], ["C", 1.63, 0.94, -1.36], ["C", -1.63, 0.94, -1.36], ["Si", -1.56, -2.68, 1.88], ["Si", -3.1, -0.01, 1.88], ["Si", 1.54, 2.69, 1.88], ["Si", 1.56, -2.68, 1.88], ["Si", 3.1, -0.01, 1.88], ["Si", -1.54, 2.69, 1.88]]}}}, "notes": {"on all the methods": ["Charges from +1 to −2 were calculated, in a supercell of 96 atoms whose images lie 10.1 Å apart. There, at one mean-value k-point, away from Γ, VASP relaxed 48 defect structures with PBEsol, and then, with r²SCAN, the best at each charge that the defect held. A relaxation stops, often at its first step in the second functional, once it is predicted to gain under 4 meV more in the first or 8 meV in the second (16 after its first step), and that gain is counted. One that runs out of steps may have up to 50 meV left. The size correction (after Kumagai and Oba) uses a static permittivity of 9.8 to 10.4 by axis. Of the structures in PBEsol, 24 began from random places, at charges of 0 and −2, and three of these came to no usable end. Where PBEsol left other forms near the best there, the lowest few were relaxed in r²SCAN too. Last, three in PBEsol began from the best structure of a nearby charge. That stage found no clearly lower state that is counted. Since the first supercell's size can decide between close structures, one more of them, at a charge of 0, was relaxed in r²SCAN in a larger one too. No clearly lower state came of that. After all that, one more structure was supplied, since other runs of ours suggested a lower state or a further stable charge. At +1 there was one from a separate search of ours for the same defect, in r²SCAN and HSE06, whose moves of the atoms were copied from a wider supercell. That one was relaxed in r²SCAN in the first supercell and, if it was sound there, in the larger one, which decides. At +1 it gave the only state that the defect holds by itself in r²SCAN. This study's search in PBEsol hadn't reached +1. No such find was supplied at other charges, whose changes in the larger supercell stay as they were.", "But for what was supplied, only its likeliest places and some random ones were calculated, so a lower one may have been missed.", "A guest that takes a host atom's site, and leaves that atom between the others, can count as this defect too, but the search often misses such forms. The values aren't compared with those of the two as separate defects, which may cost less.", "Only the nearest neighbours are listed, so longer bonds may be left out.", "Every value leaves out spin–orbit coupling, which in r²SCAN hardly changes the host's gap.", "The host was relaxed with its symmetry kept. On a coarser k-mesh that both codes took, VASP's gap with the supercell's PAW files differs from our DFT code's in HSE06 by +0.004 eV (+0.1%), and in DD-RSH-CAM by +0.027 eV (+0.8%).", "DD-RSH-CAM's share of exact exchange comes from the electronic permittivity in r²SCAN, and wasn't made self-consistent. Fitted to the screening in the random-phase approximation on r²SCAN's bands, its inverse range is 1.45 Å⁻¹.", "The search can still miss a lower structure. In 91 settled defects of a random sample, twelve further random starting structures at each charge that they held lowered the least energy at some Fermi level by over 0.1 eV in 11, in r²SCAN's first supercell. The median of those falls was 0.4 eV (17% of the gap), and the largest 1.9 eV. Counting unstable charges too, 27 of 424 states fell by over 0.1 eV. This record's values include no such further random structures.", "To scale any error here, 0.1 eV is 3.2% of this crystal's gap in HSE06. The tests and other runs of ours that the methods' notes cite mostly used earlier builds of the programs."], "on r²SCAN": ["Aligned by the mean electrostatic potential, HSE06's valence-band top lies 0.48 eV below r²SCAN's, and its conduction-band bottom 0.05 eV above r²SCAN's, whose gap is 2.61 eV with the supercell's settings. Unless it is said below, a deep level stays put while those edges move, so its depth changes by that edge's shift.", "With r²SCAN, VASP also relaxed the states that are stable or nearly so in a larger supercell, of 184 atoms whose images lie 13.0 Å apart, and corrected them likewise. That changed their energies by −0.03 eV at +1, −0.03 eV at 0, −0.08 eV at −1 and −0.04 eV at −2. The results include those changes, while the structures and the relaxation that follows a capture are the first cell's. Any other charge takes the change of the nearest one that was repeated. Counting from the valence-band top, the first cell alone gave (+1/0) at 0.62 eV; (0/−2) at 2.49 eV.", "The level (0/−2) takes more than one electron at once (negative U), and there the charge −1 lies 0.98 eV higher.", "At a charge of −2, it has 4 Si at 1.78 Å. At a charge of 0, it has 1 C at 1.41 Å and 1 Si at 1.59 Å. At a charge of +1, with one unpaired electron and 64% of the atoms' spin on one C, it has 1 C at 1.39 Å.", "From its element at 0 K, whatever else that would form, it costs 4.24 eV less.", "At a charge of +1 the defect can capture an electron from the conduction-band bottom, which frees 2.51 eV. The atoms then rearrange, by 10.9 amu^½ Å in mass-weighted distance, and give 1.44 eV to phonons, so the emission peaks at 1.07 eV. Of that relaxation, 0.10 eV is the correction for the cell's size, mostly for the ions' polarisation beyond it. The motion and its forces are only those within the cell. An atom moves by 1.5 Å or more, even to the nearest copy of the final structure. Any error in HSE06's gap passes into these energies. So this capture's relaxation may include a step from one well to another, which one pair of parabolas doesn't describe, and no phonon energy, Huang–Rhys factor, barrier or width is given. In our tests of an earlier version of this method in GaN, emission peaks were 0.15 to 0.9 eV too low, or 4 to 26% of its gap.", "The study stops at a charge of +1, though the defect may have more electrons to lose. So a level may be missing, and the formation energy too high where the Fermi level is low.", "O₂ is taken as no richer than at 1000 K and 1 bar, and all else is at 0 K.", "HSE06 often makes so wide a gap too narrow, by a few tenths of an eV or, in the widest, by over 2 eV, so levels may lie further from one edge or both than is given, and one just inside the true gap may be missed. The edges' error also passes into the formation energies of charged states, and of those with a shallow or localised carrier.", "The chemical potentials rest on energies at 0 K in r²SCAN, by our DFT code, of the elements, the host and any competing phases, each relaxed within its symmetry and searched for lower magnetic states in small cells. Those phases were picked from lists of known and predicted crystals by earlier calculations and learned potentials' estimates, so one may have been missed. Unmeasured cells that seem to be only the host with a little of the guest weren't counted."], "on HSE06": ["Our DFT code then relaxed the perfect cell and five of the defect's structures in HSE06, on the same lattice. The perfect cell's atoms hardly moved. The valence-band top and the gap of 3.14 eV are HSE06's by our DFT code for the crystal's own cell, whose atoms were relaxed likewise, but on a k-mesh and with its symmetry kept. That hardly changed the gap.", "At each structure's end our DFT code searched for a lower electronic state, with the net spin free. The atoms were held in that search, so it can miss a state that is lower only once they have moved. For the states that count it found none more than 0.03 eV lower.", "Last, this hybrid relaxed the defect straight from each supplied structure. At +1 that gave the state that counts, whose gain on relaxing is from there.", "With r²SCAN, VASP also relaxed the states that are stable or nearly so in a larger supercell, of 184 atoms whose images lie 13.0 Å apart, and corrected them likewise. That changed their energies by −0.03 eV at +1, −0.03 eV at 0, −0.08 eV at −1 and −0.04 eV at −2. HSE06 wasn't run in that cell, and its energies at those charges are given the same changes. Any other charge takes the change of the nearest one that was repeated.", "As the Fermi level rises through the gap, the defect's charge goes from +1 to 0, then −2. (+1/0) lies 0.44 eV above the valence-band top and 2.70 eV below the conduction-band bottom. (0/−2) lies 2.46 eV above the valence-band top and 0.68 eV below the conduction-band bottom. It takes more than one electron at once (negative U), and there the charge −1 lies 0.95 eV higher.", "Counting from the valence-band top, the study from r²SCAN's energies, in the same gap, has (+1/0) at 0.63 eV; (0/−2) at 2.48 eV.", "At a charge of −2, it has 4 Si at 1.79 Å. At a charge of 0, it has 1 C at 1.41 Å and 1 Si at 1.59 Å. At a charge of +1, with one unpaired electron and 53% of the atoms' spin on one C, it has 1 C at 1.38 Å.", "The defect's own relaxation in HSE06 gained 0.12 eV at +1, 0.01 eV at 0, 0.01 eV at −1 and 0.00 eV at −2.", "At a charge of +1 the defect can capture an electron from the conduction-band bottom, which frees 2.70 eV. The atoms then rearrange, by 10.9 amu^½ Å in mass-weighted distance, and give 1.50 eV to phonons, so the emission peaks at 1.20 eV. Of that relaxation, 0.10 eV is the correction for the cell's size, mostly for the ions' polarisation beyond it. The motion and its forces are only those within the cell. An atom moves by 1.5 Å or more, even to the nearest copy of the final structure. Any error in HSE06's gap passes into these energies. So this capture's relaxation may include a step from one well to another, which one pair of parabolas doesn't describe, and no phonon energy, Huang–Rhys factor, barrier or width is given. This hybrid's light, as it's calculated here, wasn't checked against measurement.", "The study stops at a charge of +1, though the defect may have more electrons to lose. So a level may be missing where the Fermi level is low.", "HSE06 often makes so wide a gap too narrow, by a few tenths of an eV or, in the widest, by over 2 eV, so levels may lie further from one edge or both than is given, and one just inside the true gap may be missed.", "The search can miss holes that are trapped on separate anions, and the hybrid was given a further start for them only where its notes say so, on one choice of atoms. So a state with several holes may lie lower than any here, by some tenths of an eV or more, which would move or add levels on the valence band's side."], "on DD-RSH-CAM": ["Our DFT code then relaxed the perfect cell and five of the defect's structures in DD-RSH-CAM, on the same lattice. The perfect cell's atoms hardly moved. The valence-band top and the gap of 3.34 eV are DD-RSH-CAM's by our DFT code for the crystal's own cell, whose atoms were relaxed likewise, but on a k-mesh and with its symmetry kept. That hardly changed the gap. DD-RSH-CAM's share of exact exchange falls from 100% at short range to 15% at long range, which is the inverse of the crystal's electronic permittivity, and is half way between at 0.3 Å.", "At each structure's end our DFT code searched for a lower electronic state, with the net spin free. The atoms were held in that search, so it can miss a state that is lower only once they have moved. For the states that count it found none more than 0.03 eV lower.", "Last, this hybrid relaxed the defect straight from each supplied structure. At +1 that gave the state that counts, whose gain on relaxing is from there.", "With r²SCAN, VASP also relaxed the states that are stable or nearly so in a larger supercell, of 184 atoms whose images lie 13.0 Å apart, and corrected them likewise. That changed their energies by −0.03 eV at +1, −0.03 eV at 0, −0.08 eV at −1 and −0.04 eV at −2. DD-RSH-CAM wasn't run in that cell, and its energies at those charges are given the same changes. Any other charge takes the change of the nearest one that was repeated.", "As the Fermi level rises through the gap, the defect's charge goes from +1 to 0, then −2. (+1/0) lies 0.62 eV above the valence-band top and 2.71 eV below the conduction-band bottom. (0/−2) lies 2.58 eV above the valence-band top and 0.76 eV below the conduction-band bottom. It takes more than one electron at once (negative U), and there the charge −1 lies 0.91 eV higher.", "Counting from the valence-band top, the study from r²SCAN's energies, in HSE06's gap of 3.1 eV, has (+1/0) at 0.63 eV; (0/−2) at 2.48 eV. That puts (+1/0) 2.51 eV and (0/−2) 0.66 eV below HSE06's conduction-band bottom.", "At a charge of −2, it has 4 Si at 1.78 Å. At a charge of 0, it has 1 C at 1.40 Å and 1 Si at 1.58 Å. At a charge of +1, with one unpaired electron and 53% of the atoms' spin on one C, it has 1 C at 1.38 Å.", "The defect's own relaxation in DD-RSH-CAM gained 0.13 eV at +1, 0.01 eV at 0, 0.02 eV at −1 and 0.01 eV at −2.", "At a charge of +1 the defect can capture an electron from the conduction-band bottom, which frees 2.71 eV. The atoms then rearrange, by 10.9 amu^½ Å in mass-weighted distance, and give 1.47 eV to phonons, so the emission peaks at 1.24 eV. Of that relaxation, 0.10 eV is the correction for the cell's size, mostly for the ions' polarisation beyond it. The motion and its forces are only those within the cell. An atom moves by 1.5 Å or more, even to the nearest copy of the final structure. Any error in DD-RSH-CAM's gap passes into these energies. So this capture's relaxation may include a step from one well to another, which one pair of parabolas doesn't describe, and no phonon energy, Huang–Rhys factor, barrier or width is given. This hybrid's light, as it's calculated here, wasn't checked against measurement.", "The study stops at a charge of +1, though the defect may have more electrons to lose. So a level may be missing where the Fermi level is low.", "The search can miss holes that are trapped on separate anions, and the hybrid was given a further start for them only where its notes say so, on one choice of atoms. So a state with several holes may lie lower than any here, by some tenths of an eV or more, which would move or add levels on the valence band's side."]}, "run_times": ["HSE06 single point, with a search for lower states, in our DFT code (96 atoms): 13 s on one H200.", "HSE06 relaxation, with a search for lower states, in our DFT code (96 atoms): 25 s on one H200.", "HSE06 band edges of the host in our DFT code, 2 runs (8 atoms): 10 to 11 s each on 16 vCPUs (AMD EPYC).", "HSE06 relaxation of the host's own cell in our DFT code (8 atoms): 11 s on 8 vCPUs (AMD EPYC).", "HSE06 relaxation, with a search for lower states, in our DFT code, 5 runs (97 atoms): 223 to 621 s each on 8 vCPUs (AMD EPYC, Intel Xeon).", "DD-RSH-CAM single point, with a search for lower states, in our DFT code (96 atoms): 26 s on one H200.", "DD-RSH-CAM relaxation, with a search for lower states, in our DFT code (96 atoms): 18 s on one H200.", "DD-RSH-CAM band edges of the host in our DFT code, 2 runs (8 atoms): 13 to 14 s each on 16 vCPUs (AMD EPYC).", "DD-RSH-CAM relaxation of the host's own cell in our DFT code (8 atoms): 19 s on 8 vCPUs (AMD EPYC).", "DD-RSH-CAM relaxation, with a search for lower states, in our DFT code, 5 runs (97 atoms): 439 to 871 s each on 8 vCPUs (AMD EPYC).", "HSE06 single point, with a search for lower states, in our DFT code (97 atoms): 89 s on 8 vCPUs (AMD EPYC).", "DD-RSH-CAM single point, with a search for lower states, in our DFT code (97 atoms): 201 s on 8 vCPUs (Intel Xeon).", "HSE06 single point of a reference in our DFT code (2 atoms): 10 s on 8 vCPUs (AMD EPYC).", "r²SCAN single point, with a search for lower states, in our DFT code, 4 runs (96 to 97 atoms): 57 to 162 s each on 8 vCPUs (Intel Xeon).", "r²SCAN single point of a reference in our DFT code (2 atoms): 9 s on 8 vCPUs (AMD EPYC)."]}